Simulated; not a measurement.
{"formula": "Sb2Te3", "space_group": "C2/m", "property": "band gap under pressure", "method": {"name": "r²SCAN+rVV10, from cells of slightly less and more volume with the shape and atoms relaxed, at 0 K", "program": "dft", "known_error": "In our tests of r²SCAN on nine mostly stiff crystals without moments, the gap's dE/d ln V was on average 1.0 eV from the measured one and its dE/dP 7 meV per GPa, though a soft crystal's error per GPa can be many times that."}, "notes": ["Its molecules, chains or layers are only weakly bound to one another, so the modulus, and any slope per GPa, is rough.", "The remaining notes are on the crystal's structure and ground state.", "A crystal with this formula and space group has been made, but this one began from another, predicted structure, and needn't have the same arrangement of atoms.", "The ground state's two gaps alone don't show whether spin–orbit coupling has inverted the bands.", "Without spin–orbit coupling, a narrow gap in r²SCAN+rVV10 of a compound of Sb, Te, Hg or Tl can be too wide as well as too narrow.", "With spin–orbit coupling a gap in r²SCAN+rVV10 is usually too narrow, unless the bands are inverted, so it needn't be nearer the real one than the gap without."], "caution": "Some of these results are doubtful; see the notes after them.", "structure": {"cell": {"a": 15.027, "b": 4.264, "c": 10.442, "beta": 95.76}, "sites": [["Sb", "4i", 0.1138, 0, 0.4514], ["Sb", "4i", 0.3021, 0, 0.8606], ["Te", "4i", 0.1225, 0, 0.9608], ["Te", "4i", 0.2798, 0, 0.3412], ["Te", "4i", 0.4718, 0, 0.7117]], "relaxed_in": "r²SCAN+rVV10", "starting_structure": "a calculated one from the Alexandria database"}, "values": {"gap_slope_with_pressure_meV_per_GPa": -184, "gap_slope_with_log_volume_eV": 4.41, "least_direct_gap_slope_with_log_volume_eV": 2.24, "hydrostatic_bulk_modulus_GPa": 24.0}, "measured": ["Measured on Sb2Te3 (alpha, rhombohedral, R-3m): bulk modulus 36.1 GPa (powder, equation of state from earlier experiments).", "Measured on Sb2Te3 (R-3m): bulk modulus 44.8 GPa (single crystal)."], "ground_state": {"method": "r²SCAN+rVV10", "program": "dft", "energy_above_hull_meV_per_atom": 0, "band_gap_eV": 0.36, "band_gap_with_spin_orbit_eV": 0.24, "magnetic_order": "none"}, "notes_on_the_results": {"notes": ["With 1% less and more volume (steps of 0.01 in ln V), and the shape and atoms relaxed, the pressure changes by +0.25 and −0.23 GPa, which is a bulk modulus of 24.0 GPa. Each 1% of volume changes a by 0.49%, b by 0.13% and c by 0.36%, and the angles too.", "The r²SCAN+rVV10 gap changes by −44 meV when squeezed and by +44 meV when stretched, so dE/d ln V is 4.41 eV and dE/dP is −184.0 meV per GPa.", "The least direct gap changes by −22 meV when squeezed and by +23 meV when stretched, so its dE/d ln V is 2.24 eV and its dE/dP is −93.4 meV per GPa.", "Spin–orbit coupling may invert the bands, and these values, which leave it out, could then be far off."]}, "run_times": {"this_property": ["r²SCAN+rVV10 relaxation in a fixed cell, 9 runs (10 atoms, 120 k-points): from 9 s (1 step) to 21 s (5 steps) on 16 vCPUs (AMD EPYC), summing to 2.3 min.", "r²SCAN+rVV10 single point with band energies, 3 runs (10 atoms, bands at 39 k-points): from 8 s to 11 s (both of those: 80 k-points) on 16 vCPUs (AMD EPYC), summing to 30 s.", "Together these used 45 vCPU-minutes."]}}